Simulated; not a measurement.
{"formula": "HfTe", "space_group": "P-6m2", "property": "surface energy and work function", "of": {"face": "(0 0 0 1)", "termination": "half a plane of Te, with Hf at 1.93 Å beneath it as cut"}, "method": {"name": "r²SCAN on a slab", "program": "dft", "known_error": "In our r²SCAN tests, work functions were 0.2 eV too low on average and up to 0.7 (37 faces of 16 crystals), and five elements' mean surface energies within 21% of measurement; compounds' are untested."}, "notes": ["The surface stress is rough: in our test on one face of a metal, it went from 0.8 to 1.9 N/m with the mesh and the thickness.", "The cut leaves half of one plane on each side, and a face that ends in a whole plane can have very different values.", "The cut breaks 24.6 Hf–Te (2.90 Å) bonds per nm², for the two new faces together.", "The slab is bare and stoichiometric. A learned potential (PET-OMat) chose its cut and starting positions, from which r²SCAN relaxed it. A reconstruction may have been missed, and no other thickness was tried.", "The values leave out spin–orbit coupling."], "caution": "The crystal's structure or ground state is in some doubt; see the notes after the results.", "values": {"surface_energy_J_per_m2": 1.25, "work_function_eV": 4.78, "tensile_surface_stress_averaged_over_directions_N_per_m": 3.0, "outer_atoms_move_out_from_slab_middle_A": {"Te": -0.05}}, "structure": {"cell": {"a": 3.75, "c": 3.851}, "sites": [["Hf", "1a", 0, 0, 0], ["Te", "1d", "1/3", "2/3", 0.5]], "relaxed_in": "r²SCAN", "starting_structure": "a calculated one from the Alexandria database", "slab": {"atoms": 16, "thickness_A": 15.4, "surface_cell": {"a": 3.75, "b": 6.49, "gamma": 90.0}}}, "ground_state": {"method": "r²SCAN", "program": "dft", "energy_above_hull_meV_per_atom": 42, "magnetic_order": "none"}, "notes_on_the_results": {"notes": ["The remaining notes are on the crystal's structure and ground state.", "Another structure of this formula, one from Alexandria in space group P4/nmm, lies 14 meV per atom below the crystal.", "Spin–orbit coupling takes the ground state's density of states at the Fermi level from 0.09 to 0.11 per eV per atom."]}, "run_times": {"this_property": ["The learned potential PET-OMat, first guess at the structure, which DFT may not use (2 atoms): 9 s on 4 vCPUs (AMD EPYC).", "The learned potential PET-OMat, screening and relaxations of candidate slabs, 3 runs (at most 112 atoms): from 15 s (1 face) to 76 s (12 faces) on 16 vCPUs, summing to 1.8 min.", "r²SCAN relaxation in a fixed cell, 3 runs (cell with vacuum): from 29 s (10 atoms, 100 k-points, 6 steps) to 1.7 min (26 atoms, 35 k-points, 6 steps) on 16 vCPUs (AMD EPYC), summing to 2.9 min.", "r²SCAN single point, 3 runs: from 25 s (2 atoms, 4,928 k-points) to 75 s (26 atoms, 88 k-points, cell with vacuum) on 16 vCPUs, summing to 2.3 min.", "r²SCAN single point, 3 runs: from 41 s (4 atoms, 2,295 k-points) to 68 s (10 atoms, 225 k-points, cell with vacuum) on 4 vCPUs (AMD EPYC), summing to 2.6 min.", "Together these used 2.1 vCPU-hours.", "These runs were for 3 cuts of its faces together."]}}